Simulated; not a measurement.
{"formula": "In6S7", "space_group": "P2_1/m", "property": "point defect", "of": {"defect": "Cl on S's site", "site": ["S", "2e", 0.8313, 0.25, 0.9675]}, "method": {"name": "HSE06 supercell at one k-point, with the atoms held where r²SCAN left them after a search in PBEsol, and corrected for its size", "program": "VASP 6.6.1, with our DFT code for the band gap and the permittivities, and pydefect 0.10.1 for the correction", "known_error": "Twenty donors' levels were 0.13 eV from measured ones on average, but the eight deeper than 0.1 eV were 0.3 off and the worst 1.2."}, "notes": ["Only the nearest neighbours are listed, so longer bonds may be left out.", "A shallow level's depth isn't the hybrid's own, since the model takes its mass and permittivity from the study in r²SCAN."], "caution": "Some of these results are doubtful; see the notes after them.", "structure": {"cell": {"a": 9.168, "b": 3.906, "c": 17.39, "beta": 101.98}, "sites": [["In", "2e", 0.0239, 0.25, 0.1035], ["In", "2e", 0.0711, 0.25, 0.6238], ["In", "2e", 0.327, 0.25, 0.9689], ["In", "2e", 0.4719, 0.25, 0.7768], ["In", "2e", 0.6442, 0.25, 0.4531], ["In", "2e", 0.8172, 0.25, 0.6875], ["S", "2e", 0.1163, 0.25, 0.8485], ["S", "2e", 0.1671, 0.25, 0.4971], ["S", "2e", 0.2381, 0.25, 0.2286], ["S", "2e", 0.537, 0.25, 0.0894], ["S", "2e", 0.5583, 0.25, 0.5898], ["S", "2e", 0.7511, 0.25, 0.324], ["S", "2e", 0.8313, 0.25, 0.9675]], "relaxed_in": "r²SCAN", "starting_structure": "a measured one from the Crystallography Open Database"}, "values": {"host_band_gap_eV": 0.81, "stable_charges": [1, 0], "transition_levels": [{"charges": "+1/0", "above_valence_band_eV": 0.81, "below_conduction_band_eV": 0.0, "kind": "shallow donor"}]}, "ground_state": {"method": "r²SCAN", "program": "our DFT code", "energy_above_hull_meV_per_atom": 23, "magnetic_order": "none"}, "notes_on_the_results": {"notes": ["Charges from +1 to −1 were calculated, in a supercell of 78 atoms whose images lie 10.0 Å apart. There, at one mean-value k-point, away from Γ, VASP relaxed ten defect structures with PBEsol, and then, with r²SCAN, the best at each charge that the defect held. A relaxation stops, often at its first step in the second functional, once it is predicted to gain under 4 meV more in the first or 8 meV in the second, and that gain is counted. One that runs out of steps may have up to 50 meV left. The size correction (after Kumagai and Oba) uses a static permittivity of 20 to 69 by axis, from our DFT code's perturbation theory with r²SCAN. That functional gives this crystal a direct gap of only 0.46 eV, so the permittivity is a rough one, from a coarse k-mesh that avoids the points of high symmetry. Of three sites it is on the one that is lowest at a charge of +1, by 0.03 and 0.21 eV in PBEsol. Its other charges were started only there, and on another site its levels may differ. Of the seven sites that S has, only three were calculated.", "VASP then ran HSE06 on three of the defect's structures and on the perfect cell, with the atoms held. Those are the states that were stable in r²SCAN or might become so, and the hybrid hasn't tested any other charge. The valence-band top is the perfect cell's highest level, moved by r²SCAN's step from its k-point to the true top, and the gap of 0.8 eV is HSE06's by our DFT code.", "As the Fermi level rises through the gap, the defect's charge goes from +1 to 0. (+1/0) is shallow: no deeper state of its electron was found, and a hydrogen-like model with a calculated band mass of 0.42 free-electron masses binds it by under 0.01 eV. No negative state was found to be stable in the gap (though the crossing (+1/−1) lies only 0.09 eV inside the conduction band).", "Counting from the valence-band top, the study from r²SCAN's energies, in the same gap, has (+1/0) shallow, under 0.01 eV from the conduction-band bottom by a hydrogen-like model.", "At a charge of +1, it has 5 In at 2.91 to 2.97 Å, where S had 5 In at 2.64 to 2.80 Å.", "At a charge of −1 the extra electrons spread widely from each of the search's usual starting structures that settled in PBEsol, whose conduction band lies too low. So four distorted starting structures were relaxed again at a k-point where that band lies 0.42 eV higher. None gave a settled structure with those electrons localised in the gap. A DX centre isn't ruled out.", "The remaining notes are on the crystal's structure and ground state.", "In r²SCAN, a gap as narrow as this crystal's is often half the real one, or less."]}, "run_times": {"this_property": ["Our DFT code, r²SCAN single point (26 atoms, 16 k-points): 12 s on 4 vCPUs (AMD EPYC).", "Our DFT code, r²SCAN single point (26 atoms, 72 k-points): 11 s on 16 vCPUs (AMD EPYC).", "Our DFT code, HSE06 single point with band energies (26 atoms, 30 k-points, bands at 2 k-points): 4.8 min on 32 vCPUs (AMD EPYC).", "Our DFT code, r²SCAN single point with band energies (26 atoms, 42 k-points, bands at 4 k-points): 11 s on 16 vCPUs (AMD EPYC).", "Our DFT code, r²SCAN DFPT permittivity and Born charges with their ground state (26 atoms, 18 k-points): 5.8 min on 16 vCPUs (AMD EPYC).", "Our DFT code, r²SCAN DFPT Γ-point phonons with their ground state (26 atoms, 18 k-points): 45 min on 16 vCPUs (AMD EPYC).", "pydefect, finite-size charge corrections, 14 runs: 3 to 4 s each on 4 vCPUs (AMD EPYC), summing to 45 s.", "Its runs, timed or not, include those on the perfect crystal, and the semilocal search for the defect's structures."]}}